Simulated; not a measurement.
{"title": "A matched pair for the selective deposition of HfO₂: HfCl₄, with Si(nPr)(OMe)₃ as the inhibitor, on Si₃N₄ and on SiO₂", "precursor": "HfCl₄ [hafnium tetrachloride]", "inhibitor": "Si(nPr)(OMe)₃ [trimethoxy(propyl)silane]", "co-reactant": "H₂O [water]", "series": ["Selective deposition: HfCl₄ [hafnium tetrachloride], after Si(nPr)(OMe)₃ [trimethoxy(propyl)silane], on two surfaces. The first is each member in turn, and the second is amorphous SiO₂ with 4.1 OH per nm²", "Selective deposition: HfCl₄ [hafnium tetrachloride], after each inhibitor, on two surfaces. The first is amorphous Si₃N₄ with 4.3 NH₂ and 4.3 NH per nm², and the second is amorphous SiO₂ with 4.1 OH per nm²"], "method": "Plane-wave PAW DFT, on periodic slabs. Learned potentials quenched any glass and proposed the poses and paths, and r²SCAN+rVV10 refined the lowest, so it gives the structures, bond lengths and charges. The other functionals' energies are single points on those structures, with hybrids only where the slab has a gap. A lower pose or path may exist, and only a few sorts of first reaction were searched. On a layer those were up to three sorts at what is left of the surface, and one attack on the inhibitor.", "known_errors": "Such calculations failed our test of whether they predict a measured selectivity. A kinetic rule, which we fixed beforehand, turned their energies into a call of growth on one surface, on the other, or with no selectivity. It was right for 22 of 50 published cases (44%), where always saying “no selectivity” is right for 25. Of the 25 selective cases it got 6 and had 3 backwards, and it called 9 of the other 25 selective. Where all the functionals agreed it was right for 19 of 38. On 24 further cases it got 11, as does that same guess. This tests the slabs, the energies and that rule together, and says nothing of any one energy's accuracy. The simpler comparisons of rates that are given here weren't tested themselves, and neither they nor the methods' agreement should be read as a forecast of whether or where a film grows. Each surface is one small, ideal patch, which is taken to stay as it is. A rate is that of the most reactive site that was found, however scarce, so a face with few such sites can seem as reactive as one with many. Steps, grain boundaries, dirt, later reactions, the precursor's decomposition in the gas and the growth of nuclei are left out, so a ratio of first steps' rates isn't a film's selectivity. This method's transition states missed our check against measurements: r²SCAN+rVV10 put 18 of 19, mostly of small molecules on silicon and metals, lower against the gas than experiments do, and was off by 0.38 eV on average (76% of their mean size, or 3.7 decades in a rate at 250 °C), and rev-vdW-DF2 by 0.30 eV (59%). A second check judged r²SCAN+rVV10's mean errors by pass marks that we fixed beforehand. Its measurements are mostly of small molecules, and its desorptions mostly of weakly bound ones, near 200 K. The 55 free-energy barriers to desorption from metals were 22% off, mostly too high, which passes, but is no better than guessing one value for all (rev-vdW-DF2 was 30% off, mostly too low, and misses). Without Au and Ag r²SCAN+rVV10's error is 32%, which would miss. The 31 on bare oxides and graphite were 18% off, which passes (rev-vdW-DF2 was 29% off, and misses). The 20 prefactors of desorption were 1.5 decades off, mostly too high, which only just passes, but is no better than guessing one value for all. The 16 free-energy barriers to a first reaction on metals were 26% off, mostly too low, which misses (rev-vdW-DF2 was 26% off, mostly too low, and misses). The 14 free-energy barriers to a layer's decomposition on metals were 51% off, mostly too high, which misses, and is no better than guessing one value for all (rev-vdW-DF2 was 50% off, and misses). The worst was four times too high, in a perfect layer that left its fragments no free site, and 3 more layers gave no value. The 10 chances that a precursor reacts at a collision were 4.2 decades off, too high in 8, which misses, and is no better than guessing one value for all (rev-vdW-DF2 was 4.0 decades off, too high in 8, and misses). About half of those references are our estimates from the dose that saturates a face, whereas the calculation is for its best site. The 12 chances that H₂ or CH₄ reacts at a collision with a metal were 1.6 decades off, too high in 12, which passes (rev-vdW-DF2 was 1.0 decades off, too high in 10, and passes). The 43 full layers' densities were 27% off, which misses. On metals the outcome was right for 42 of 43 molecules that react on heating, and 18 of 27 that leave whole, which misses. Another 5 of its slowest cases hadn't ended. No rate was checked for a precursor of Mo, Ru or Hf, on a native oxide, or for any precursor on a layer. The Si₃N₄ slab isn't in its lowest form. The values here count from the slab as it was prepared, unless they say otherwise. The SiO₂ slab isn't in its lowest form. The values here count from the slab as it was prepared, unless they say otherwise.", "definitions": "Energies are electronic ones, in eV, with no zero-point term. A binding energy, a top and a reaction energy count from the surface and the molecule apart, and are negative where they lie lower. A reaction's top is its highest saddle, or what stands in for one, and its products may lie higher still. Its barrier is that top above the whole molecule's bound state, as it's given. No barrier was searched between that state and the gas or a path's start, so the desorption barrier is taken as the binding's size. A reaction's values are those of the site where its path was followed, and its product may lie lower at another. A table of the fastest reaction's rates takes each method's own fastest at each temperature. But on a layer each reaction's way in from the gas was followed too, and gives the top where it's the harder step. A layer's loss counts from the intact layer, with any co-reactant apart. It's that of one of the better-held molecules, so a weaker one may go sooner, and the last ones later. A method that has no value for it is given r²SCAN+rVV10's in the fates. Those and the uptakes are a freshly dosed layer's, before any co-reactant. A star marks what is bound to the surface, and ·H a molecule or ligand that has taken up a hydrogen.", "rates": {"about": "Rates are by transition-state theory, from each named method's energies on r²SCAN+rVV10's structures, with a value for each temperature. The spread is the range of the methods' logarithms. rev-vdW-DF2 and optB88-vdW are close kin, so their agreement shows little. Gases are ideal, with their translation, rigid rotation, symmetry number and spin. Calculated vibrations are r²SCAN+rVV10's harmonic ones, of the whole molecule and of the surface's light atoms that it engages. A small imaginary one counts as real, and any under 50 cm⁻¹ is raised to that. Vibrations from the clean face are r²SCAN+rVV10's harmonic ones for the same sort of state without the inhibitor, so they leave out any entropy that crowding takes. Estimated vibrations come from a rule of ours, which turns a gas's rigid motions into soft vibrations and is fitted to calculated ones, so their prefactors are only typical ones. On 919 calculated states, most of them outside that fit, it misses the free energy's thermal part by 12% on average (about 13-fold in a rate at 280 °C), and by far more with bulky ligands, so it's shifted to match a like calculated state where there is one. Every site is taken to cover 0.2 nm², to match the calculated one, to ignore its neighbours and to trap each molecule that strikes it while it's empty. Desorption follows from that by detailed balance. “At once” marks a constant over kT/h, about 10¹³ s⁻¹, where this theory fails and no spread is given. A reaction's rate is how fast an unreacted site is converted for good, if that were its only reaction. A product can fall back until its by-product leaves, or until a further step uses it up, which is assumed to take a second. Only the time that a site spends unreacted is counted, so a rate can exceed that step's. A layer's group that leaves as a molecule counts as lost only once it's in the gas. The rate includes the wait for a molecule, so it can't exceed the collisions, and methods that all reach that limit may still differ on the barrier. Tunnelling, other conformers and a weakly bound molecule's free gliding are left out, so the spread isn't the whole error. These are single steps on an ideal face, and not rates of growth.", "celsius": [150, 250, 350], "pressures_Pa": {"precursor": 10, "inhibitor": 100, "co-reactant": 100}}, "surfaces": {"Si₃N₄": {"is": "amorphous Si₃N₄ with 4.3 NH₂ and 4.3 NH per nm²", "note": "This is one patch of 1.2 nm² of one glass, whose sites differ from each other and from other patches'. Its top has tetrahedra that share an edge, which may be unusually reactive.", "slab's_band_edges_from_the_vacuum_eV": {"r²SCAN+rVV10": {"highest_filled": -4.53, "lowest_empty": -0.76}, "HSE06-D3(BJ)": {"highest_filled": -5.15, "lowest_empty": -0.75}}}, "SiO₂": {"is": "amorphous SiO₂ with 4.1 OH per nm²", "note": "This is one patch of 1.5 nm² of one glass, whose sites differ from each other and from other patches'. It has strained small rings, and hollows about 5 Å deep.", "slab's_band_edges_from_the_vacuum_eV": {"r²SCAN+rVV10": {"highest_filled": -8.15, "lowest_empty": -1.93}, "HSE06-D3(BJ)": {"highest_filled": -9.09, "lowest_empty": -1.75}}}}, "precursor_on_the_clean_surfaces": {"Si₃N₄": {"cell": "1.16 nm², 105 atoms before the gas, 1×1 k-points and 510 eV", "whole_molecule": {"held_by": "2 bonds between its Hf and the face's N and 1 hydrogen bond between its Cl and the face's H", "shortest_distances_Å": {"its Hf to the face's N": 2.32, "its Cl to the face's H": 2.37}, "its_most_stretched_bond": "Hf–Cl, by 7%", "bader_charge_of_the_bound_molecule_e": -0.2, "binding_energy_eV": {"r²SCAN+rVV10": -2.08, "rev-vdW-DF2": -1.84, "optB88-vdW": -2.03, "HSE06-D3(BJ)": -2.35, "ωB97M-V": -2.29, "spread": "0.51 eV (25%)"}, "vibrations": "calculated", "desorption": {"log10_prefactor_per_second_at_250_C": 17.7, "log10_rate_constant_per_second": {"r²SCAN+rVV10": [-5.6, -1.1, 1.9], "rev-vdW-DF2": [-2.8, 1.1, 3.8], "optB88-vdW": [-5.0, -0.7, 2.3], "HSE06-D3(BJ)": [-8.9, -3.8, -0.3], "ωB97M-V": [-8.2, -3.2, 0.1], "spread": [6.1, 4.9, 4.1]}}}, "fastest_reaction_by_r²SCAN+rVV10_at_250_C": {"equation": "N–H* + HfCl₄ → N–HfCl₃* + HCl", "sort": "exchange of its Cl with the face's N–H", "lengths_at_its_top_Å": {"N–H, parting": 1.52, "Hf–Cl, parting": 4.18, "Hf–N, forming": 2.13}, "barrier_eV": {"r²SCAN+rVV10": 0.79, "rev-vdW-DF2": 0.77, "optB88-vdW": 0.8, "HSE06-D3(BJ)": 0.85, "ωB97M-V": 0.97, "spread": "0.20 eV (25%)"}, "top_eV": {"r²SCAN+rVV10": -1.29, "rev-vdW-DF2": -1.07, "optB88-vdW": -1.22, "HSE06-D3(BJ)": -1.5, "ωB97M-V": -1.33, "spread": "0.43 eV (33%)"}, "reaction_energy_with_the_by_product_in_the_gas_eV": {"r²SCAN+rVV10": -0.81, "rev-vdW-DF2": -0.64, "optB88-vdW": -0.76, "HSE06-D3(BJ)": -1.02, "ωB97M-V": -0.99, "spread": "0.38 eV (47%)"}, "desorption_barrier_of_the_by_product_eV": {"r²SCAN+rVV10": 0.48, "rev-vdW-DF2": 0.44, "optB88-vdW": 0.48, "HSE06-D3(BJ)": 0.49, "ωB97M-V": 0.37, "spread": "0.12 eV (25%)"}, "vibrations": "calculated", "log10_prefactor_per_second_at_250_C": 12.0}, "log10_rate_of_the_fastest_reaction_per_site_per_second": {"r²SCAN+rVV10": [2.4, 4.0, 4.1], "rev-vdW-DF2": [3.1, 4.1, 4.1], "optB88-vdW": [2.3, 4.0, 4.1], "HSE06-D3(BJ)": [1.6, 3.9, 4.1], "ωB97M-V": [1.7, 3.7, 4.0], "spread": [1.5, 0.4, 0.1]}}, "SiO₂": {"cell": "1.45 nm², 101 atoms before the gas, 1×1 k-points and 540 eV", "whole_molecule": {"held_by": "2 bonds between its Hf and the face's O and 2 hydrogen bonds between its Cl and the face's H", "shortest_distances_Å": {"its Hf to the face's O": 2.32, "its Cl to the face's H": 2.36}, "its_most_stretched_bond": "Hf–Cl, by 6%", "bader_charge_of_the_bound_molecule_e": -0.04, "binding_energy_eV": {"r²SCAN+rVV10": -1.32, "rev-vdW-DF2": -1.03, "optB88-vdW": -1.28, "HSE06-D3(BJ)": -1.36, "ωB97M-V": -1.44, "spread": "0.41 eV (31%)"}, "vibrations": "calculated", "desorption": {"log10_prefactor_per_second_at_250_C": 17.4, "log10_rate_constant_per_second": {"r²SCAN+rVV10": [3.0, 5.7, 7.6], "rev-vdW-DF2": [6.4, 8.5, 9.9], "optB88-vdW": [3.5, 6.2, 8.0], "HSE06-D3(BJ)": [2.5, 5.4, 7.3], "ωB97M-V": [1.6, 4.6, 6.7], "spread": [4.8, 3.9, 3.2]}}}, "fastest_reaction_by_r²SCAN+rVV10_at_250_C": {"equation": "O–H* + HfCl₄ → O–HfCl₃* + HCl", "sort": "exchange of its Cl with the face's O–H", "lengths_at_its_top_Å": {"O–H, parting": 1.39, "H–Cl, forming": 1.43, "Hf–O, forming": 2.1}, "barrier_eV": {"r²SCAN+rVV10": 0.59, "rev-vdW-DF2": 0.57, "optB88-vdW": 0.59, "HSE06-D3(BJ)": 0.63, "ωB97M-V": 0.72, "spread": "0.15 eV (25%)"}, "top_eV": {"r²SCAN+rVV10": -0.73, "rev-vdW-DF2": -0.47, "optB88-vdW": -0.69, "HSE06-D3(BJ)": -0.73, "ωB97M-V": -0.72, "spread": "0.26 eV (36%)"}, "reaction_energy_with_the_by_product_in_the_gas_eV": {"r²SCAN+rVV10": -0.56, "rev-vdW-DF2": -0.43, "optB88-vdW": -0.59, "HSE06-D3(BJ)": -0.66, "ωB97M-V": -0.67, "spread": "0.24 eV (43%)"}, "desorption_barrier_of_the_by_product_eV": {"r²SCAN+rVV10": 0.5, "rev-vdW-DF2": 0.4, "optB88-vdW": 0.49, "HSE06-D3(BJ)": 0.43, "ωB97M-V": 0.49, "spread": "0.10 eV (20%)"}, "vibrations": "calculated", "log10_prefactor_per_second_at_250_C": 12.5}, "log10_rate_of_the_fastest_reaction_per_site_per_second": {"r²SCAN+rVV10": [4.2, 4.1, 4.0], "rev-vdW-DF2": [4.1, 3.7, 3.1], "optB88-vdW": [4.2, 4.1, 4.0], "HSE06-D3(BJ)": [4.2, 4.1, 4.0], "ωB97M-V": [4.1, 4.1, 4.0], "spread": [0.1, 0.4, 0.9]}}}, "inhibitor_on_the_clean_surfaces": {"Si₃N₄": {"cell": "1.16 nm², 105 atoms before the gas, 1×1 k-points and 540 eV", "whole_molecule": {"held_by": "3 hydrogen bonds between its O and the face's H", "shortest_distances_Å": {"its O to the face's H": 2.13}, "bader_charge_of_the_bound_molecule_e": -0.01, "binding_energy_eV": {"r²SCAN+rVV10": -0.92, "rev-vdW-DF2": -0.81, "optB88-vdW": -1.1, "HSE06-D3(BJ)": -0.98, "ωB97M-V": -1.02, "spread": "0.29 eV (32%)"}, "vibrations": "calculated", "desorption": {"log10_prefactor_per_second_at_250_C": 19.6, "log10_rate_constant_per_second": {"r²SCAN+rVV10": [10.0, 11.8, 13.1], "rev-vdW-DF2": [11.3, 12.9, "at once"], "optB88-vdW": [7.8, 10.1, 11.6], "HSE06-D3(BJ)": [9.3, 11.3, 12.6], "ωB97M-V": [8.8, 10.9, 12.3], "spread": [3.5, 2.8, null]}}}, "fastest_reaction_by_r²SCAN+rVV10_at_250_C": {"equation": "N–H* + Si(nPr)(OMe)₃ → N–Si(nPr)(OMe)₂* + MeOH", "sort": "exchange of its OMe with the face's N–H", "lengths_at_its_top_Å": {"N–H, parting": 1.06, "Si–O, parting": 2.54, "H–O, forming": 1.56, "Si–N, forming": 1.83}, "barrier_eV": {"r²SCAN+rVV10": 1.37, "rev-vdW-DF2": 1.28, "optB88-vdW": 1.34, "HSE06-D3(BJ)": 1.37, "ωB97M-V": 1.48, "spread": "0.20 eV (15%)"}, "top_eV": {"r²SCAN+rVV10": 0.45, "rev-vdW-DF2": 0.47, "optB88-vdW": 0.24, "HSE06-D3(BJ)": 0.4, "ωB97M-V": 0.47, "spread": "0.23 eV (51%)"}, "reaction_energy_with_the_by_product_in_the_gas_eV": {"r²SCAN+rVV10": -0.14, "rev-vdW-DF2": -0.08, "optB88-vdW": -0.25, "HSE06-D3(BJ)": -0.33, "ωB97M-V": -0.2, "spread": "0.25 eV (179%)"}, "desorption_barrier_of_the_by_product_eV": {"r²SCAN+rVV10": 0.53, "rev-vdW-DF2": 0.48, "optB88-vdW": 0.59, "HSE06-D3(BJ)": 0.5, "ωB97M-V": 0.55, "spread": "0.11 eV (21%)"}, "vibrations": "calculated", "log10_prefactor_per_second_at_250_C": 10.9}, "log10_rate_of_the_fastest_reaction_per_site_per_second": {"r²SCAN+rVV10": [-9.3, -8.2, -7.5], "rev-vdW-DF2": [-9.6, -8.5, -7.7], "optB88-vdW": [-6.8, -6.2, -5.8], "HSE06-D3(BJ)": [-8.7, -7.7, -7.0], "ωB97M-V": [-9.5, -8.4, -7.6], "spread": [2.8, 2.3, 1.9]}}, "SiO₂": {"cell": "1.45 nm², 101 atoms before the gas, 1×1 k-points and 540 eV", "whole_molecule": {"held_by": "2 hydrogen bonds between its O and the face's H", "shortest_distances_Å": {"its O to the face's H": 1.68}, "bader_charge_of_the_bound_molecule_e": 0.07, "binding_energy_eV": {"r²SCAN+rVV10": -1.42, "rev-vdW-DF2": -1.36, "optB88-vdW": -1.7, "HSE06-D3(BJ)": -1.54, "ωB97M-V": -1.47, "spread": "0.34 eV (24%)"}, "vibrations": "calculated", "desorption": {"log10_prefactor_per_second_at_250_C": 20.5, "log10_rate_constant_per_second": {"r²SCAN+rVV10": [4.8, 7.8, 9.9], "rev-vdW-DF2": [5.6, 8.5, 10.4], "optB88-vdW": [1.5, 5.2, 7.6], "HSE06-D3(BJ)": [3.4, 6.7, 8.9], "ωB97M-V": [4.3, 7.4, 9.5], "spread": [4.1, 3.3, 2.8]}}}, "fastest_reaction_by_r²SCAN+rVV10_at_250_C": {"equation": "O–H* + Si(nPr)(OMe)₃ → O–Si(nPr)(OMe)₂* + MeOH", "sort": "exchange of its OMe with the face's O–H", "lengths_at_its_top_Å": {"O–H, parting": 1.36, "Si–O, parting": 1.78, "H–O, forming": 1.08, "Si–O, forming": 2.09}, "barrier_eV": {"r²SCAN+rVV10": 1.37, "rev-vdW-DF2": 1.32, "optB88-vdW": 1.45, "HSE06-D3(BJ)": 1.47, "ωB97M-V": 1.46, "spread": "0.15 eV (11%)"}, "top_eV": {"r²SCAN+rVV10": -0.06, "rev-vdW-DF2": -0.04, "optB88-vdW": -0.26, "HSE06-D3(BJ)": -0.07, "ωB97M-V": -0.01, "spread": "0.25 eV"}, "reaction_energy_with_the_by_product_in_the_gas_eV": {"r²SCAN+rVV10": -0.9, "rev-vdW-DF2": -0.85, "optB88-vdW": -1.02, "HSE06-D3(BJ)": -1.0, "ωB97M-V": -0.91, "spread": "0.17 eV (19%)"}, "desorption_barrier_of_the_by_product_eV": {"r²SCAN+rVV10": 0.4, "rev-vdW-DF2": 0.32, "optB88-vdW": 0.43, "HSE06-D3(BJ)": 0.33, "ωB97M-V": 0.39, "spread": "0.11 eV (27%)"}, "vibrations": "calculated", "log10_prefactor_per_second_at_250_C": 12.0}, "log10_rate_of_the_fastest_reaction_per_site_per_second": {"r²SCAN+rVV10": [-3.7, -3.2, -3.2], "rev-vdW-DF2": [-3.4, -3.3, -3.3], "optB88-vdW": [-4.5, -1.6, -1.6], "HSE06-D3(BJ)": [-4.8, -3.0, -3.1], "ωB97M-V": [-4.7, -3.6, -3.6], "spread": [1.4, 2.0, 2.0]}}}, "inhibitor_layers": {"Si₃N₄": {"no_layer": "No layer was built, since by r²SCAN+rVV10 the whole molecule leaves within a second even at 100 °C, and no reaction that was found would leave a lasting product within an hour at 1 kPa and up to 400 °C."}, "SiO₂": {"form": "a layer of SiC₅H₁₃O₂ from Si(nPr)(OMe)₃, held by Si–O bonds, in place of some of the face's H (Si(nPr)(OMe)₃ + H* → SiC₅H₁₃O₂* + CH₄O)", "molecules_in_the_cell": 4, "molecules_per_nm2": 2.8, "height_Å": 4.7, "bonds_to_the_face": {"Si–O": {"for_each_molecule": 1.0, "mean_Å": 1.64}}, "hydrogen_bonds": {"the face's O–H to its O": {"for_each_molecule": 0.2, "mean_Å": 1.66}}, "share_of_the_face_hidden_from_above": 0.97, "widest_opening_from_above_Å": 0.7, "widest_opening_with_one_missing_Å": 4.2, "face's_protons_left_in_the_cell": {"O–H": 2}, "energy_of_adding_the_first_eV": {"r²SCAN+rVV10": -0.97, "rev-vdW-DF2": -0.94, "optB88-vdW": -1.12, "HSE06-D3(BJ)": -1.1, "ωB97M-V": -1.0, "spread": "0.18 eV (19%)"}, "loss_by_heat": {"equation": "C₅H₁₃O₂Si* + H* → C₃H₈ + C₂H₆O₂Si*", "doubts": ["The step C₅H₁₃O₂Si* + H* → C₃H₈ + C₂H₆O₂Si* uses up a cell's 2 remaining acidic H, so by itself it can take at most 2 of its 4 molecules, and only thins the layer.", "Some of these results are doubtful; see the notes after them."], "top_eV": {"r²SCAN+rVV10": 2.6, "rev-vdW-DF2": 2.54, "optB88-vdW": 2.65, "HSE06-D3(BJ)": 2.67, "ωB97M-V": 2.79, "spread": "0.25 eV (10%)"}, "reaction_energy_with_the_by_product_in_the_gas_eV": {"r²SCAN+rVV10": -0.63, "rev-vdW-DF2": -0.66, "optB88-vdW": -0.49, "HSE06-D3(BJ)": -0.66, "ωB97M-V": -0.55, "spread": "0.17 eV (27%)"}, "vibrations": "calculated", "log10_rate_per_molecule_per_second": {"r²SCAN+rVV10": [-17.2, -11.5, -7.6], "rev-vdW-DF2": [-16.5, -10.9, -7.1], "optB88-vdW": [-17.7, -11.9, -8.0], "HSE06-D3(BJ)": [-17.9, -12.1, -8.1], "ωB97M-V": [-19.4, -13.3, -9.1], "spread": [2.9, 2.4, 2.0]}, "notes_on_the_results": {"doubts": ["A stretch of its way has no located saddle, and a higher one may lie there.", "The step C₅H₁₃O₃Si* + H* → C₅H₁₄O₃Si uses up a cell's 2 remaining acidic H, so by itself it can take at most 2 of its 4 molecules, and only thins the layer.", "The layer is crowded, in that its weakest molecule gains 0.3 eV less than a lone one in r²SCAN+rVV10. Any one molecule's loss can relieve that, so a fast loss may only thin the layer."]}}, "loss_by_H₂O": {"equation": "C₅H₁₃O₂Si* + H₂O → C₅H₁₄O₃Si + H*", "doubts": ["Some of these results are doubtful; see the notes after them."], "top_eV": {"r²SCAN+rVV10": 0.93, "rev-vdW-DF2": 0.95, "optB88-vdW": 0.96, "HSE06-D3(BJ)": 1.08, "ωB97M-V": 1.05, "spread": "0.15 eV (16%)"}, "reaction_energy_with_the_by_product_in_the_gas_eV": {"r²SCAN+rVV10": 1.01, "rev-vdW-DF2": 0.88, "optB88-vdW": 1.29, "HSE06-D3(BJ)": 1.08, "ωB97M-V": 1.17, "spread": "0.41 eV (41%)"}, "vibrations": "calculated", "log10_rate_per_molecule_per_second": {"r²SCAN+rVV10": [-9.8, -7.7, -6.3], "rev-vdW-DF2": [-10.0, -7.9, -6.5], "optB88-vdW": [-10.1, -8.0, -6.5], "HSE06-D3(BJ)": [-11.5, -9.1, -7.5], "ωB97M-V": [-11.2, -8.8, -7.3], "spread": [1.7, 1.4, 1.2]}, "notes_on_the_results": {"doubts": ["The layer is crowded, in that its weakest molecule gains 0.3 eV less than a lone one in r²SCAN+rVV10. Any one molecule's loss can relieve that, so a fast loss may only thin the layer."]}}, "notes_on_the_results": {"doubts": ["By r²SCAN+rVV10 this form wouldn't be taken up in 100 s at 100 Pa and then stay for a second, between 100 and 300 °C, so the layer may not form."]}}}, "precursor_on_a_full_layer": {"SiO₂": {"note": "These take the layer as given, though r²SCAN+rVV10 doesn't show it to stay at 150 or 250 or 350 °C.", "cell": "1.45 nm², with 181 atoms in the slab and its layer, 1×1 k-points and a cutoff of 540 eV", "whole_molecule": {"held_by": "bonding of its Hf to an inhibitor's O", "shortest_distances_Å": {"its Hf to an inhibitor's O": 2.26}, "height_of_its_Hf_above_the_undisturbed_layer's_highest_heavy_atom_Å": 0.4, "bader_charge_of_the_bound_molecule_e": -0.06, "binding_energy_eV": {"r²SCAN+rVV10": -0.94, "rev-vdW-DF2": -0.78, "optB88-vdW": -1.01, "HSE06-D3(BJ)": -0.94, "ωB97M-V": -1.05, "spread": "0.27 eV (29%)"}, "vibrations": "estimated", "desorption": {"log10_prefactor_per_second_at_250_C": 19.0, "log10_rate_constant_per_second": {"r²SCAN+rVV10": [7.6, 9.8, 11.3], "rev-vdW-DF2": [9.6, 11.4, 12.6], "optB88-vdW": [6.9, 9.2, 10.8], "HSE06-D3(BJ)": [7.7, 9.9, 11.4], "ωB97M-V": [6.3, 8.8, 10.4], "spread": [3.3, 2.6, 2.2]}}}, "fastest_reaction_by_r²SCAN+rVV10_at_250_C": {"equation": "O–H* + HfCl₄ → O–HfCl₃* + HCl", "doubts": ["Some of these results are doubtful; see the notes after them."], "sort": "exchange of its Cl with the face's O–H", "lengths_at_its_top_Å": {"O–H, parting": 1.07, "H–Cl, forming": 1.7, "Hf–O, forming": 2.22}, "barrier_eV": {"r²SCAN+rVV10": 0.96, "rev-vdW-DF2": 1.17, "optB88-vdW": 1.14, "HSE06-D3(BJ)": 1.03, "ωB97M-V": 0.85, "spread": "0.32 eV (33%)"}, "top_eV": {"r²SCAN+rVV10": 0.02, "rev-vdW-DF2": 0.4, "optB88-vdW": 0.13, "HSE06-D3(BJ)": 0.09, "ωB97M-V": -0.2, "spread": "0.60 eV"}, "reaction_energy_with_the_by_product_in_the_gas_eV": {"r²SCAN+rVV10": 0.27, "rev-vdW-DF2": 0.54, "optB88-vdW": 0.38, "HSE06-D3(BJ)": 0.27, "ωB97M-V": -0.01, "spread": "0.55 eV (204%)"}, "desorption_barrier_of_the_by_product_eV": {"r²SCAN+rVV10": 0.41, "rev-vdW-DF2": 0.32, "optB88-vdW": 0.44, "HSE06-D3(BJ)": 0.35, "ωB97M-V": 0.37, "spread": "0.12 eV (29%)"}, "vibrations": "calculated and from the clean face and estimated", "log10_prefactor_per_second_at_250_C": 13.1, "notes_on_the_results": {"doubts": ["Its saddle wasn't followed down to the reactants and the products."]}}, "log10_rate_of_the_fastest_reaction_per_site_per_second": {"r²SCAN+rVV10": [-2.4, -2.3, -2.2], "rev-vdW-DF2": [-6.9, -6.0, -5.3], "optB88-vdW": [-3.7, -3.4, -3.2], "HSE06-D3(BJ)": [-3.2, -3.0, -2.8], "ωB97M-V": [0.2, -0.2, -0.5], "spread": [7.1, 5.8, 4.8]}, "other_reactions": [{"equation": "O–[C₅H₁₃O₂Si]* + HfCl₄ → O–HfCl₃* + [C₅H₁₃O₂Si]Cl, where the inhibitor's group is in square brackets", "doubts": ["Some of these results are doubtful; see the notes after them."], "r²SCAN+rVV10": {"top_eV": 1.79, "reaction_energy_with_the_by_product_in_the_gas_eV": -0.13}, "notes_on_the_results": {"doubts": ["In the learned potential its products didn't keep the equation's bonds while they lay together on the surface, so only their energy apart is given.", "Other bonds changed too, or an inhibitor was pushed up, and the energies include that."]}}]}}, "precursor_on_a_layer_with_one_molecule_missing": {"SiO₂": {"note": "These take the layer as given, though r²SCAN+rVV10 doesn't show it to stay at 150 or 250 or 350 °C.", "cell": "1.45 nm², with 161 atoms in the slab and its layer, 1×1 k-points and a cutoff of 540 eV", "whole_molecule": {"held_by": "bonding of its Hf to the face's O", "shortest_distances_Å": {"its Hf to the face's O": 2.23}, "height_of_its_Hf_above_the_undisturbed_layer's_highest_heavy_atom_Å": -2.6, "bader_charge_of_the_bound_molecule_e": -0.07, "binding_energy_eV": {"r²SCAN+rVV10": -1.26, "rev-vdW-DF2": -1.04, "optB88-vdW": -1.33, "HSE06-D3(BJ)": -1.35, "ωB97M-V": -1.37, "spread": "0.33 eV (26%)"}, "vibrations": "estimated", "desorption": {"log10_prefactor_per_second_at_250_C": 17.6, "log10_rate_constant_per_second": {"r²SCAN+rVV10": [2.3, 5.3, 7.2], "rev-vdW-DF2": [5.0, 7.5, 9.1], "optB88-vdW": [1.5, 4.6, 6.7], "HSE06-D3(BJ)": [1.3, 4.4, 6.5], "ωB97M-V": [1.0, 4.2, 6.3], "spread": [4.0, 3.3, 2.8]}}}, "fastest_reaction_by_r²SCAN+rVV10_at_250_C": {"equation": "O–H* + HfCl₄ → O–HfCl₃* + HCl", "doubts": ["Some of these results are doubtful; see the notes after them."], "sort": "exchange of its Cl with the face's O–H", "lengths_at_its_top_Å": {"O–H, parting": 1.35, "H–Cl, forming": 1.43, "Hf–O, forming": 2.03}, "barrier_eV": {"r²SCAN+rVV10": 0.46, "rev-vdW-DF2": 0.41, "optB88-vdW": 0.43, "HSE06-D3(BJ)": 0.43, "ωB97M-V": 0.53, "spread": "0.12 eV (26%)"}, "top_eV": {"r²SCAN+rVV10": -0.81, "rev-vdW-DF2": -0.63, "optB88-vdW": -0.9, "HSE06-D3(BJ)": -0.92, "ωB97M-V": -0.84, "spread": "0.29 eV (36%)"}, "reaction_energy_with_the_by_product_in_the_gas_eV": {"r²SCAN+rVV10": -0.79, "rev-vdW-DF2": -0.67, "optB88-vdW": -0.93, "HSE06-D3(BJ)": -0.94, "ωB97M-V": -0.95, "spread": "0.28 eV (35%)"}, "desorption_barrier_of_the_by_product_eV": {"r²SCAN+rVV10": 0.34, "rev-vdW-DF2": 0.3, "optB88-vdW": 0.36, "HSE06-D3(BJ)": 0.34, "ωB97M-V": 0.31, "spread": "0.06 eV (18%)"}, "vibrations": "calculated and from the clean face and estimated", "log10_prefactor_per_second_at_250_C": 13.1, "notes_on_the_results": {"doubts": ["Its saddle wasn't followed down to the reactants and the products."]}}, "log10_rate_of_the_fastest_reaction_per_site_per_second": {"r²SCAN+rVV10": [4.2, 4.1, 4.1], "rev-vdW-DF2": [4.2, 4.1, 4.0], "optB88-vdW": [4.2, 4.1, 4.1], "HSE06-D3(BJ)": [4.2, 4.1, 4.1], "ωB97M-V": [4.2, 4.1, 4.1], "spread": [0.0, 0.0, 0.1]}, "other_reactions": [{"equation": "O–[C₅H₁₃O₂Si]* + HfCl₄ → O–HfCl₃* + [C₅H₁₃O₂Si]Cl, where the inhibitor's group is in square brackets", "doubts": ["Some of these results are doubtful; see the notes after them."], "r²SCAN+rVV10": {"top_eV": 0.8, "reaction_energy_with_the_by_product_in_the_gas_eV": -0.08}, "notes_on_the_results": {"doubts": ["Its saddle wasn't followed down to the reactants and the products."]}}]}}, "comparison": {"about": "These are calculated steps on ideal slabs, and no forecast of whether or where a film grows, even where the methods agree. A rule that we built on such steps called 22 of 50 published cases of selective deposition rightly (44%), where always saying “no selectivity” gets 25. What follows comes from the same states as the rates above. The precursor's uptake is how often an empty site gains it for at least a second. Where the bound molecule stays that long, every collision is assumed to count, less any that a calculated saddle before that state turns back. Otherwise it's the collisions times the chance of its likeliest reaction that leaves its central atom there. It has a range where a product can fall back or carry that atom off, or where the whole molecule, if it ignored its neighbours, would fill most sites but leaves within a second, as the further step that uses that state up takes a second or no time. Where r²SCAN+rVV10 has a by-product leave within that second, its calculated exit is the further step, and gives no range. By our own criterion the inhibitor stays where a lone molecule takes the layer's form within 100 s at 100 Pa, and then can't return to the gas within a second. A form that loses an H to a metal, or an acidic one to a bare metallic nitride's N or a metal's adsorbed O (whose hop to the metal is assumed), stays instead unless it's over 0.2 eV uphill in free energy, with that H adsorbed or gone as H₂ at 0.1 Pa, and always where we lack the H's energy. The layer is then taken to be complete, unless heat removes one of its molecules, or takes one over the top of a scission on a metal (other than a β hydrogen's), within a second, which may only thin it, and the precursor then has no rate. Nor has it where a form that wouldn't last crosses such a top, or loses one of two fragments other than H, sooner than it returns to the gas. Otherwise, where no form stays the surface is taken to be clean, though a few molecules may still break there, and where only another form does, whose layer wasn't calculated, the precursor has no rate. A layer is full by our own cut-off on what a further molecule gains, and a missing molecule's site is as it was before the inhibitor came. Further bonds, cross-links and reactions of a molecule's leftover ligands are left out, and only a few sorts of loss were searched. A form that has given off a by-product is assumed not to return, though on a hydroxylated oxide it might, by taking a neighbouring OH's proton.", "the_inhibitor's_fate": {"Si₃N₄": {"r²SCAN+rVV10": ["reacts too slowly to stay", "reacts too slowly to stay", "reacts too slowly to stay"], "rev-vdW-DF2": ["reacts too slowly to stay", "reacts too slowly to stay", "reacts too slowly to stay"], "optB88-vdW": ["reacts too slowly to stay", "reacts too slowly to stay", "reacts too slowly to stay"], "HSE06-D3(BJ)": ["reacts too slowly to stay", "reacts too slowly to stay", "reacts too slowly to stay"], "ωB97M-V": ["reacts too slowly to stay", "reacts too slowly to stay", "reacts too slowly to stay"]}, "SiO₂": {"r²SCAN+rVV10": ["reacts too slowly to stay", "reacts too slowly to stay", "reacts too slowly to stay"], "rev-vdW-DF2": ["reacts too slowly to stay", "reacts too slowly to stay", "reacts too slowly to stay"], "optB88-vdW": ["reacts too slowly to stay", "stays", "stays"], "HSE06-D3(BJ)": ["reacts too slowly to stay", "reacts too slowly to stay", "reacts too slowly to stay"], "ωB97M-V": ["reacts too slowly to stay", "reacts too slowly to stay", "reacts too slowly to stay"]}}, "log10_of_the_precursor's_uptake_on_Si₃N₄_over_that_on_SiO₂": {"without the inhibitor": {"r²SCAN+rVV10": [0.0, 0.0, 0.0], "rev-vdW-DF2": [0.1, 0.4, 1.0], "optB88-vdW": [0.0, 0.0, 0.1], "HSE06-D3(BJ)": [0.0, 0.0, 0.0], "ωB97M-V": [0.0, 0.0, 0.0], "spread": [0.1, 0.4, 1.0]}}, "at_250_C": {"the inhibitor": "By r²SCAN+rVV10, on Si₃N₄ the inhibitor reacts too slowly to stay, and on SiO₂ it reacts too slowly to stay. On SiO₂ the inhibitor would react in about 10^3.2 s, so a longer dose or a slightly lower barrier would leave some of it. By optB88-vdW, on SiO₂ it stays.", "without the inhibitor": "By r²SCAN+rVV10, on Si₃N₄ the precursor binds by 2.1 eV and stays, and is assumed to be taken up at every collision, which is an upper limit, as any barrier on its way in is left out. On SiO₂ the precursor is taken up by reacting (O–H* + HfCl₄ → O–HfCl₃* + HCl), at about 10^4 s⁻¹. Its calculated uptake is within tenfold on the two by all 5 methods. It's over 1 s⁻¹ on both by all 5 methods."}}}